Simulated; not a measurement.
{"formula": "Nb4B3C2", "space_group": "Cmcm", "property": "surface energy and work function", "of": {"face": "(1 1 0)", "termination": "Nb, with Nb at 0.22 Å and C at 0.41 Å beneath it as cut"}, "method": {"name": "r²SCAN on a slab", "program": "dft", "known_error": "In our r²SCAN tests, work functions were 0.2 eV too low on average and up to 0.7 (37 faces of 16 crystals), and five elements' mean surface energies within 21% of measurement; compounds' are untested."}, "notes": ["The surface stress is rough: in our test on one face of a metal, it went from 0.8 to 1.9 N/m with the mesh and the thickness.", "The cut breaks 33.7 Nb–Nb (3.10 to 3.24 Å), 30.3 Nb–B (2.35 to 2.48 Å) and 13.5 Nb–C (2.26 Å) bonds per nm², for the two new faces together.", "The slab is bare and stoichiometric. A learned potential (PET-OMat) chose its cut and starting positions, from which r²SCAN relaxed it. A reconstruction may have been missed, and no other thickness was tried."], "values": {"surface_energy_J_per_m2": 3.42, "work_function_eV": 3.95, "tensile_surface_stress_averaged_over_directions_N_per_m": 1.3, "outer_atoms_move_out_from_slab_middle_A": {"Nb": -0.11}}, "structure": {"cell": {"a": 3.24, "b": 37.634, "c": 3.141}, "sites": [["Nb", "4c", 0, 0.0358, 0.25], ["Nb", "4c", 0, 0.6618, 0.25], ["Nb", "4c", 0, 0.7807, 0.25], ["Nb", "4c", 0, 0.8946, 0.25], ["B", "4c", 0, 0.4398, 0.25], ["B", "4c", 0, 0.4882, 0.25], ["B", "4c", 0, 0.5856, 0.25], ["C", "4c", 0, 0.7201, 0.25], ["C", "4c", 0, 0.8382, 0.25]], "relaxed_in": "r²SCAN", "starting_structure": "a measured one from the Crystallography Open Database", "slab": {"atoms": 72, "thickness_A": 12.9, "surface_cell": {"a": 3.14, "b": 18.89, "gamma": 90.0}}}, "ground_state": {"method": "r²SCAN", "program": "dft", "energy_above_hull_meV_per_atom": 0, "magnetic_order": "none"}, "run_times": {"this_property": ["The learned potential PET-OMat, first guess at the structure, which DFT may not use (18 atoms): 8 s on 4 vCPUs (AMD EPYC).", "The learned potential PET-OMat, screening and relaxations of candidate slabs, 4 runs: from 34 s (at most 112 atoms, 1 face) to 3.5 min (at most 112 atoms, 13 faces) on 16 vCPUs (AMD EPYC), summing to 7.0 min.", "r²SCAN relaxation in a fixed cell (18 atoms, 144 k-points, cell with vacuum, 6 steps): 22 s on 4 vCPUs (AMD EPYC 9R05).", "r²SCAN relaxation in a fixed cell, 2 runs (72 atoms, 24 k-points, cell with vacuum): 76 s (6 steps) and 1.7 min (7 steps) on 16 vCPUs (AMD EPYC).", "r²SCAN single point, 6 runs: from 18 s (18 atoms, 306 k-points, cell with vacuum) to 90 s (72 atoms, 51 k-points, cell with vacuum) on 16 vCPUs, summing to 4.8 min.", "Together these used 4.0 vCPU-hours.", "These runs were for 3 cuts of its faces together."]}}